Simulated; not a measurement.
{"formula": "Eu3Ag2", "space_group": "P4/mbm", "property": "relaxed structure and formation energy", "method": {"name": "r²SCAN", "program": "dft", "known_error": "On alloys and other crystals with few anions or none in our tests, it missed measured formation enthalpies by 0.05 eV per atom and volumes by 1.5% on average. Its competing phases and elements may have used one too. Put on one zero, their energies agreed within 0.13 meV per atom in nine of ten, but about one magnetic run in fifty ended in another state."}, "notes": ["A learned potential took the relaxation's first steps, and DFT finished it. No distortion of lower symmetry was looked for, except any that an order of spins or orbitals brings, so the crystal may be unstable against one.", "The hull is built from a list of measured and predicted phases of these elements, in the same method. Most of those were relaxed by a learned potential and then loosely by DFT, which in a few left the potential's cell as it was.", "In our tests the cohesive energies of 22 transition metals missed by 0.4 eV per atom on average, and a compound carries its elements' errors in proportion.", "The states at the Fermi level are averaged over about 0.1 eV.", "A label such as Eu1 counts that element's sites, in the structure's order.", "The formation energy is relative to distorted bcc Eu (antiferromagnetic in r²SCAN) and fcc Ag.", "r²SCAN puts Eu's filled 4f levels too high, which narrows the gap of a compound of divalent Eu or closes it, and its volume can be 5% too small.", "r²SCAN can choose the wrong magnetic order in a metal."], "caution": "Some of these results are doubtful; see the notes after them.", "values": {"formation_energy_eV_per_atom": -0.253, "energy_above_hull_meV_per_atom": 2, "cohesive_energy_eV_per_atom": 2.71, "band_gap_eV": 0.0, "states_at_fermi_level_per_eV_per_atom": 0.84, "unenhanced_sommerfeld_coefficient_mJ_per_K2_per_mol_of_atoms": 1.97, "density_g_per_cm3": 7.26, "volume_Å3_per_atom": 30.72, "magnetic_order": "ferromagnetic", "kind_of_order_is_decided_in_this_method": true, "net_moment_μB_per_formula_unit": 22.43, "dimensions_of_bonding": 3, "is_polar": false, "nearest_neighbours_Å": {"Ag–Ag": 2.92, "Eu–Ag": 3.28}, "neighbours": {"Eu1": "4 Ag at 3.33 Å and 8 Eu at 3.81 Å", "Eu2": "6 Ag (4 at 3.28 and 2 at 3.32 Å) and 4 Eu at 3.81 Å", "Ag": "1 Ag at 2.92 Å and 8 Eu (4 at 3.28, 2 at 3.32 and 2 at 3.33 Å)"}, "lowest_mixture_of_other_formulas": [{"formula": "Eu5Ag3", "space_group": "I4/mcm", "share_of_atoms": 0.8, "formation_energy_eV_per_atom": -0.244, "structure_is_by_analogy": true}, {"formula": "EuAg", "space_group": "Pnma", "share_of_atoms": 0.2, "formation_energy_eV_per_atom": -0.296, "structure_is_from": "the Materials Project"}], "energy_above_that_mixture_meV_per_atom": 2}, "measured": ["Measured at an unlisted temperature: a = 8.461 Å and c = 4.515 Å (Buschow et al., Journal of the Less Common Metals, 1980; COD 1509796). The relaxed volume is 5.0% smaller. In the measured cell, the relaxed fractional coordinates put every atom within 0.09 Å of its measured place.", "Measured: volume 32.32 Å³/atom (diffraction)."], "structure": {"cell": {"a": 8.396, "c": 4.357}, "sites": [["Eu", "2a", 0, 0, 0], ["Eu", "4h", 0.1662, 0.6662, 0.5], ["Ag", "4g", 0.377, 0.877, 0]], "relaxed_in": "r²SCAN", "before_relaxation": {"source": "a measured one from the Crystallography Open Database", "space_group": "P4/mbm", "cell": {"a": 8.461, "c": 4.515}, "sites": [["Eu", "2a", 0, 0, 0], ["Eu", "4h", 0.173, 0.673, 0.5], ["Ag", "4g", 0.377, 0.877, 0]]}}, "notes_on_the_results": {"notes": ["Learned potentials relaxed some other structures of this formula and put them higher, and DFT didn't calculate them, so one may still be lower. The nearest is in space group R-3, and is estimated to lie about 10 meV per atom higher.", "The relaxed crystal is itself among the listed phases, one from the Materials Project, and the Materials Project or the COD lists a sample in its space group."]}, "run_times": {"relaxation_and_ground_state": ["r²SCAN single point, 5 runs (10 atoms, spin-polarised): from 22 s (160 k-points, light settings) to 83 s (256 k-points, light settings) on 4 vCPUs (AMD EPYC), summing to 3.1 min.", "r²SCAN single point, 15 runs (spin-polarised): from 14 s (10 atoms, 160 k-points, light settings) to 2.2 min (40 atoms, 64 k-points, light settings) on 16 vCPUs (AMD EPYC), summing to 12 min.", "r²SCAN relaxation, 2 runs (10 atoms, 160 k-points, spin-polarised, 4 steps): 25 to 65 s each on 16 vCPUs (AMD EPYC).", "r²SCAN single point with band energies (10 atoms, 300 k-points, bands at 84 k-points, spin-polarised): 34 s on 16 vCPUs (AMD EPYC).", "Together these used 3.9 vCPU-hours."]}}